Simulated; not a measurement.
{"material": "amorphous SiO₂/largely crystalline HfO₂ with an oxide layer of Nd", "family": "dipole layers between amorphous silica and largely crystalline hafnia", "design": {"dopant": "Nd", "codopant": null, "share": 50}, "added_cations_1e14_per_cm2": {"Nd": 7.26}, "method": "Learned potentials made this structure. NEP89 quenched the two films, and PET-MAD relaxed them, and then, with every mass set to 25 u, melted the middle of the stack at 5000 K, held it at 3200 K for 4.5 ps, cooled it to 1400 K in 9 ps and then to 100 K, and relaxed it. r²SCAN in our DFT code at 500 eV (PAW, Γ point, dipole correction) then relaxed it for up to 12 steps, towards 0.12 eV/Å. Atoms tagged 0 stayed where the potentials put them, and those tagged 2 moved as one body. The undoped stacks' and crystalline oxides' values were calculated beforehand in our DFT code, with the same PAW files. A threshold shift is the vacuum step of a blank, which is the same stack with a layer of HfO₂, less this stack's. The learned potential is poor for open 4f shells, so it melted La in place of Nd, and only the DFT relaxation tells the two apart. There Nd is trivalent, with its 4f electrons held in the core, so their levels are left out of the gap.", "check_against_measurements": "This method missed its check: for six elements, differences between mean shifts were 0.32 V off, where 0.25 was allowed and predicting no change gives 0.44. That supports a large change's direction, and not its size. The other quantities are unchecked. No measured shift was compared for Nd.", "limits": "There is no silicon channel, gate metal or fixed charge, and the layer was put at the interface by hand. The potentials have no explicit long-range electrostatics. PET-MAD's energies favour large dipoles more than r²SCAN's do, so it probably exaggerates differences between layers. The slab's free faces can set its gap. The melt's height is fixed by an assumed volume for each oxide, which the added thickness mostly repeats.", "note": "This is one small glass. Its step scatters from glass to glass by 0.6 to 1.2 V, depending on the layer, so only the mean of many is a prediction. A state's shares are as our DFT code divides it among the atoms, and another division would give other shares.", "caution": "Some of these results are doubtful; see the notes after them.", "zero_of_the_shifts": "The blank only adds HfO₂ to HfO₂, which should shift nothing, yet its vacuum step lies 0.26 ± 0.05 V from that of the stack with no layer, for an unknown cause. So the zero of these shifts is unsure by about that much, and those from the blank were mostly more negative than the measured ones.", "threshold_shift_of_all_cells_V": {"mean": -0.508, "standard_error": 0.069, "cells": 127, "mean_from_the_stack_with_no_layer": -0.242}, "r2SCAN": {"vacuum_step_hafnia_less_silica_eV": -1.214, "slab_gap_eV": 4.268, "highest_filled_state_shares": {"Si": 0.05, "O": 0.94, "Hf": 0.0, "Nd": 0.01}, "lowest_empty_state_shares": {"Si": 0.01, "O": 0.5, "Hf": 0.3, "Nd": 0.19}, "threshold_shift_V": -0.027, "largest_force_left_eV_per_angstrom": 0.113, "dopants": {"Nd": {"effective_coordination_number": 5.52, "oxygen_bond_angstrom": 2.394, "share_of_its_oxygens_on_Si": 0.41, "share_of_its_oxygens_on_Hf": 0.62}}, "Si_O_Si_bridges": 42, "oxygens_on_one_Si": 12, "O_O_bonds": 0}, "structure_from_the_learned_potentials": {"cell_angstrom": [10.5, 10.5, 29.0], "elements": "Si Si O O O O Si Si O Si Si Si O O Si O O O O O Si Si Si O Si Si O O Si Si O Si O O O O O Si Si O O O O O O O O O O O Si O Si O O O Si O O O Si O O O O O O O O Si Si O O O O O Hf Hf Hf O O O Hf O O O O O Hf O Hf O Hf O O O O Hf O O Hf O Hf Hf Hf O O Hf Hf O Hf O O O O O Hf O O O O O Hf Hf Hf O Hf O Hf O O O O O O Hf O O O O O Hf O Hf O O O Nd O Nd O Nd O O Nd O Nd Nd O O Nd O Nd O", "tags": "11101110100010000010101010011111000100001110011001001010010111100110010111211111121212222121212112221222111211222212111221212112221111222222112111111111111111111111", "positions_angstrom": [[5.61, 2.436, 14.993], [8.196, 0.971, 9.038], [2.103, 5.806, 9.394], [2.651, 1.291, 6.997], [4.372, 8.981, 13.477], [9.026, 0.185, 10.25], [3.242, 8.187, 12.6], [8.625, 1.405, 5.887], [7.558, 4.401, 14.729], [2.862, 2.906, 6.927], [1.826, 6.92, 8.28], [10.411, 3.842, 5.838], [5.482, 4.965, 13.037], [6.499, 3.457, 7.161], [7.624, 4.631, 7.205], [4.256, 3.054, 6.006], [7.015, 5.874, 6.381], [8.949, 10.359, 5.465], [8.432, 8.634, 12.127], [7.37, 8.236, 5.339], [9.134, 10.113, 11.8], [3.783, 0.12, 7.034], [3.028, 4.518, 9.742], [3.461, 9.398, 6.003], [7.026, 8.27, 11.319], [7.291, 8.768, 8.545], [8.755, 1.414, 7.531], [0.13, 4.325, 12.621], [0.562, 3.62, 11.263], [8.35, 3.951, 9.959], [6.44, 9.614, 16.459], [4.974, 5.855, 11.79], [2.096, 7.242, 5.134], [6.136, 8.044, 7.655], [7.091, 1.838, 5.401], [6.154, 6.957, 11.654], [9.135, 4.276, 6.75], [0.604, 6.722, 5.621], [6.324, 7.329, 6.192], [3.176, 3.6, 8.386], [6.48, 1.856, 16.27], [1.895, 0.356, 10.116], [7.795, 2.388, 9.711], [7.843, 4.937, 8.768], [9.776, 2.42, 5.256], [7.584, 7.928, 9.845], [1.641, 8.372, 9.03], [1.421, 3.504, 6.421], [3.222, 7.095, 7.457], [10.012, 3.902, 10.021], [3.409, 7.758, 5.979], [8.639, 8.682, 7.586], [6.087, 5.003, 14.557], [4.869, 7.239, 5.47], [6.168, 9.62, 11.383], [10.0, 7.893, 5.356], [8.78, 8.806, 5.938], [3.239, 8.953, 11.095], [7.026, 10.352, 8.793], [7.776, 4.372, 11.37], [1.264, 0.663, 11.594], [3.648, 6.646, 12.295], [2.135, 3.703, 10.818], [5.224, 0.85, 6.81], [3.758, 9.966, 8.495], [0.25, 9.957, 12.034], [4.436, 4.983, 10.483], [0.204, 5.249, 5.001], [0.657, 6.54, 7.239], [2.651, 9.493, 9.638], [5.748, 2.313, 6.289], [0.352, 1.999, 11.572], [3.525, 5.975, 20.048], [6.265, 9.355, 20.309], [7.814, 2.457, 23.994], [3.398, 4.25, 18.231], [4.872, 0.393, 16.68], [7.295, 2.362, 18.646], [4.768, 7.61, 19.839], [8.678, 8.178, 18.46], [10.494, 9.691, 15.561], [2.564, 5.962, 23.987], [10.307, 3.671, 16.455], [10.256, 2.46, 23.937], [3.474, 7.58, 18.144], [7.816, 5.956, 23.989], [2.558, 9.461, 23.991], [10.21, 7.713, 21.98], [8.961, 7.709, 23.566], [9.814, 5.494, 15.973], [6.374, 9.457, 22.466], [0.765, 1.0, 18.276], [8.962, 0.706, 23.569], [8.832, 5.798, 19.583], [7.487, 4.204, 22.177], [3.532, 2.53, 20.12], [3.279, 9.714, 16.204], [3.708, 0.708, 23.567], [4.96, 0.707, 21.982], [7.489, 0.705, 22.18], [2.17, 2.614, 18.502], [4.96, 7.706, 21.98], [3.708, 7.71, 23.564], [3.71, 4.209, 23.568], [10.018, 7.488, 19.811], [8.751, 2.52, 20.112], [9.758, 2.163, 15.206], [1.124, 5.962, 22.46], [7.11, 9.35, 18.466], [6.022, 5.955, 20.358], [6.374, 5.956, 22.465], [7.488, 7.708, 22.178], [4.96, 4.208, 21.984], [10.211, 0.708, 21.981], [0.737, 7.443, 18.238], [10.257, 5.961, 23.934], [4.793, 4.302, 19.84], [0.356, 9.466, 20.192], [6.093, 2.427, 20.336], [2.238, 7.712, 22.172], [2.239, 0.712, 22.175], [3.649, 9.508, 19.965], [6.373, 2.454, 22.467], [10.03, 0.876, 19.822], [1.122, 9.462, 22.461], [8.812, 3.554, 17.806], [4.566, 0.815, 19.978], [10.252, 9.462, 23.936], [1.125, 2.46, 22.463], [2.563, 2.461, 23.992], [2.225, 6.318, 16.268], [3.481, 1.046, 18.065], [1.992, 8.069, 13.614], [6.211, 4.071, 18.349], [4.999, 9.457, 23.934], [8.961, 4.206, 23.564], [5.005, 2.457, 23.94], [5.007, 5.961, 23.94], [7.809, 9.458, 23.999], [2.239, 4.21, 22.177], [0.841, 5.895, 20.308], [9.954, 4.195, 19.874], [10.211, 4.206, 21.978], [2.223, 5.959, 18.413], [2.416, 0.818, 12.727], [8.48, 0.51, 18.481], [8.583, 0.589, 12.971], [1.632, 0.853, 15.036], [6.02, 7.64, 18.216], [8.569, 3.169, 13.085], [6.31, 2.034, 13.602], [0.487, 7.282, 15.164], [1.652, 2.718, 16.414], [5.92, 0.697, 18.471], [4.099, 7.554, 15.737], [0.771, 4.269, 18.286], [8.477, 0.246, 15.307], [7.536, 5.855, 17.543], [4.295, 1.409, 15.015], [0.854, 2.507, 20.281], [4.845, 0.488, 12.422], [5.068, 3.919, 15.27], [1.991, 9.457, 18.293], [6.032, 6.364, 15.422]]}, "structure_after_r2SCAN": {"cell_angstrom": [10.5, 10.5, 29.0], "elements": "Si Si O O O O Si Si O Si Si Si O O Si O O O O O Si Si Si O Si Si O O Si Si O Si O O O O O Si Si O O O O O O O O O O O Si O Si O O O Si O O O Si O O O O O O O O Si Si O O O O O Hf Hf Hf O O O Hf O O O O O Hf O Hf O Hf O O O O Hf O O Hf O Hf Hf Hf O O Hf Hf O Hf O O O O O Hf O O O O O Hf Hf Hf O Hf O Hf O O O O O O Hf O O O O O Hf O Hf O O O Nd O Nd O Nd O O Nd O Nd Nd O O Nd O Nd O", "tags": "11101110100010000010101010011111000100001110011001001010010111100110010111211111121212222121212112221222111211222212111221212112221111222222112111111111111111111111", "positions_angstrom": [[5.42, 2.247, 14.684], [8.228, 0.943, 9.033], [2.07, 5.813, 9.396], [2.651, 1.291, 6.997], [4.219, 8.806, 13.39], [9.054, 0.072, 10.182], [3.13, 8.047, 12.442], [8.625, 1.405, 5.887], [7.37, 4.071, 14.535], [2.862, 2.906, 6.927], [1.826, 6.92, 8.28], [10.411, 3.842, 5.838], [5.375, 4.739, 12.77], [6.499, 3.457, 7.161], [7.624, 4.631, 7.205], [4.256, 3.054, 6.006], [7.015, 5.874, 6.381], [8.949, 10.359, 5.465], [8.468, 8.48, 12.059], [7.37, 8.236, 5.339], [9.09, 9.984, 11.73], [3.783, 0.12, 7.034], [2.97, 4.509, 9.726], [3.461, 9.398, 6.003], [7.03, 8.158, 11.284], [7.291, 8.768, 8.545], [8.755, 1.414, 7.531], [0.001, 4.136, 12.721], [0.507, 3.617, 11.302], [8.379, 3.986, 9.961], [6.172, 9.357, 15.97], [4.968, 5.765, 11.616], [2.096, 7.242, 5.134], [6.136, 8.044, 7.655], [7.091, 1.838, 5.401], [6.173, 6.837, 11.608], [9.135, 4.276, 6.75], [0.604, 6.722, 5.621], [6.324, 7.329, 6.192], [3.176, 3.6, 8.386], [6.268, 1.622, 15.946], [1.794, 0.331, 9.989], [7.928, 2.368, 9.747], [7.843, 4.937, 8.768], [9.776, 2.42, 5.256], [7.585, 7.867, 9.799], [1.585, 8.381, 8.967], [1.421, 3.504, 6.421], [3.222, 7.095, 7.457], [10.03, 4.028, 10.042], [3.409, 7.758, 5.979], [8.639, 8.682, 7.586], [5.942, 4.76, 14.28], [4.869, 7.239, 5.47], [6.182, 9.499, 11.363], [10.0, 7.893, 5.356], [8.78, 8.806, 5.938], [3.194, 8.934, 11.004], [7.026, 10.352, 8.793], [7.747, 4.358, 11.352], [1.167, 0.652, 11.454], [3.631, 6.549, 12.097], [2.086, 3.749, 10.859], [5.224, 0.85, 6.81], [3.758, 9.966, 8.495], [0.208, 9.948, 12.009], [4.448, 4.938, 10.297], [0.204, 5.249, 5.001], [0.657, 6.54, 7.239], [2.6, 9.487, 9.566], [5.748, 2.313, 6.289], [0.245, 1.974, 11.411], [3.186, 5.688, 19.569], [5.938, 9.0, 19.811], [7.418, 2.158, 23.482], [3.091, 3.971, 17.751], [4.585, 0.09, 16.238], [6.943, 2.099, 18.114], [4.436, 7.326, 19.347], [8.344, 7.851, 17.923], [10.325, 9.389, 15.312], [2.168, 5.663, 23.476], [10.039, 3.522, 15.979], [9.859, 2.161, 23.425], [3.139, 7.323, 17.709], [7.42, 5.657, 23.477], [2.161, 9.162, 23.479], [9.813, 7.414, 21.468], [8.564, 7.41, 23.054], [9.469, 5.398, 15.694], [5.977, 9.158, 21.954], [0.464, 0.706, 17.761], [8.565, 0.407, 23.057], [8.502, 5.522, 19.112], [7.09, 3.905, 21.665], [3.156, 2.264, 19.655], [2.984, 9.432, 15.824], [3.311, 0.41, 23.055], [4.563, 0.408, 21.47], [7.092, 0.406, 21.669], [1.842, 2.348, 18.022], [4.564, 7.408, 21.468], [3.311, 7.411, 23.052], [3.314, 3.91, 23.056], [9.703, 7.194, 19.282], [8.391, 2.192, 19.592], [9.497, 1.905, 14.891], [0.728, 5.663, 21.949], [6.772, 9.011, 17.974], [5.674, 5.678, 19.86], [5.978, 5.657, 21.954], [7.091, 7.41, 21.667], [4.563, 3.909, 21.472], [9.815, 0.41, 21.469], [0.441, 7.19, 17.712], [9.86, 5.662, 23.422], [4.471, 4.025, 19.329], [0.01, 9.177, 19.671], [5.719, 2.146, 19.813], [1.841, 7.414, 21.66], [1.843, 0.413, 21.663], [3.3, 9.248, 19.475], [5.977, 2.156, 21.955], [9.692, 0.58, 19.274], [0.725, 9.163, 21.949], [8.545, 3.307, 17.343], [4.195, 0.566, 19.478], [9.855, 9.163, 23.424], [0.728, 2.162, 21.951], [2.166, 2.162, 23.48], [2.018, 6.021, 15.829], [3.163, 0.798, 17.576], [1.812, 7.872, 13.324], [5.94, 3.827, 17.872], [4.602, 9.158, 23.422], [8.565, 3.907, 23.052], [4.608, 2.158, 23.428], [4.61, 5.662, 23.428], [7.413, 9.159, 23.487], [1.842, 3.912, 21.665], [0.492, 5.617, 19.8], [9.581, 3.888, 19.358], [9.814, 3.908, 21.466], [1.912, 5.68, 17.935], [2.326, 0.801, 12.566], [8.181, 0.2, 17.864], [8.433, 0.432, 12.851], [1.386, 0.593, 14.742], [5.658, 7.348, 17.666], [8.378, 2.845, 12.862], [6.11, 1.879, 13.278], [0.287, 7.087, 14.865], [1.37, 2.514, 15.956], [5.606, 0.362, 18.028], [3.929, 7.276, 15.476], [0.464, 4.009, 17.815], [8.338, -0.024, 15.199], [7.339, 5.566, 17.034], [4.105, 1.212, 14.652], [0.48, 2.214, 19.769], [4.673, 0.28, 12.319], [4.864, 3.72, 14.979], [1.682, 9.182, 17.835], [5.902, 6.149, 15.083]]}, "notes_on_the_results": {"known_limit": "Where our DFT code holds a lanthanide's 4f shell in the core, it uses pslibrary's PAW files with an added f projector. That projector was set by agreement with VASP, so a repeat in VASP isn't wholly independent. "}, "run_times": ["melt and quench of 2 cells with the learned potential PET-MAD, 64 runs (164 atoms): 2,869 to 5,592 s each on 4 vCPUs (AMD EPYC, Intel Xeon).", "r²SCAN relaxation in our DFT code, 127 runs (164 atoms): 146 to 1,504 s each on 16 vCPUs (AMD EPYC, Intel Xeon).", "HSE06 single point in our DFT code, 4 runs (164 atoms): 504 to 680 s each on 16 vCPUs (AMD EPYC, Intel Xeon)."]}